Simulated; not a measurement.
{"formula": "Au3Zn2Sn2", "space_group": "C2/m", "property": "orbital make-up of the electronic states", "method": {"name": "r²SCAN, with Löwdin's projections of the states", "program": "our DFT code", "known_error": "In our tests on 61 crystals, our DFT code and VASP agreed within 0.05 eV on a centre and 1 point on a share nine times in ten, but another choice of orbitals often changes a share by 10 to 60% of itself, and typically moves a centre by 0.1 eV, or by 0.3 for an early metal's d and 0.7 for a metal's p."}, "notes": ["Our DFT code projects the states on free atoms' orbitals, made orthogonal by Löwdin's method, and our own script averages over energy, so counts and shares are approximate.", "A shell's centre is the mean energy of the middle 80% of its filled states, over all its element's atoms, and its marks are the means around their 10% and 90% points. Its count includes its share of the bonds, so a formally empty shell has one too.", "In our tests against measurement (in arXiv:1505.05245 and arXiv:2007.11150), r²SCAN put the d states of Zn and Cd 1.6 to 3.2 eV too high.", "Energies are from the Fermi level, and states are counted down to −12 eV, or −17 for Zn 3d, Sn 5s and Sn 5p. A shell may have gaps between its marks, so its centre is a mean and needn't be a level. Weight in a distant band can pull a mark far out, and the centre too.", "Densities of states are of both spins, and are converged to about 5%, except beside narrow peaks and in dips. Those at the Fermi level are averaged over about 0.1 eV, so beside a steep edge they take in its tail.", "The rest of the states lies in shells that aren't named, such as most elements' outer s, or in no orbital, as between the atoms. Most metals' empty p shells aren't projected on, so their neighbours' counts and shares take in part of that weight.", "These states are calculated without spin–orbit coupling, which would split Au 5d and Sn 5p."], "caution": "The crystal's structure or ground state is in some doubt; see the notes after the results.", "structure": {"cell": {"a": 7.456, "b": 4.321, "c": 10.168, "beta": 119.39}, "sites": [["Au", "2a", 0, 0, 0], ["Au", "4i", 0.1873, 0, 0.7841], ["Zn", "4i", 0.4075, 0, 0.1097], ["Sn", "4i", 0.2469, 0, 0.3653]], "relaxed_in": "r²SCAN", "starting_structure": "a calculated one from the Alexandria database"}, "values": {"filled_shells": {"Au 5d": {"electrons_per_atom": 9.7, "centre_eV": -5.09, "lower_mark_eV": -6.9, "upper_mark_eV": -3.7}, "Zn 3d": {"electrons_per_atom": 10.0, "centre_eV": -7.8, "lower_mark_eV": -8.2, "upper_mark_eV": -6.6}, "Sn 5s": {"electrons_per_atom": 1.8, "centre_eV": -6.82, "lower_mark_eV": -9.5, "upper_mark_eV": -2.0}, "Sn 5p": {"electrons_per_atom": 2.6, "centre_eV": -3.06, "lower_mark_eV": -7.2, "upper_mark_eV": -0.5}}, "states_at_the_fermi_level_per_eV_per_atom": 0.32, "mean_states_per_eV_per_atom_in_ranges_from_the_fermi_level": {"−1.5 to 0 eV": 0.34, "−0.3 to 0 eV": 0.3, "0 to 0.3 eV": 0.34, "0 to 1.5 eV": 0.32}, "shares_at_the_fermi_level_percent": {"Sn 5p": 47, "Au 5d": 10, "Sn 5s": 5, "Zn 3d": 1, "the rest": 37}, "states_at_the_fermi_level_per_eV_per_atom_of_its_element": {"Au 5d": 0.073, "Zn 3d": 0.006, "Sn 5s": 0.06, "Sn 5p": 0.53}}, "ground_state": {"method": "r²SCAN", "program": "our DFT code", "energy_above_hull_meV_per_atom": 61, "magnetic_order": "none"}, "notes_on_the_results": {"notes": ["Within 1.5 eV of the Fermi level the density of states, per eV and atom and averaged over about 0.1 eV, is highest (0.40) at −1.25 eV. Within 1.5 eV of the Fermi level it is lowest (0.30) at +0.95 eV.", "The remaining notes are on the crystal's structure and ground state.", "The crystal's relaxation moved far from the starting structure.", "The crystal's structure is within 0.1 Å of space group R-3m."]}, "run_times": {"this_property": ["Our DFT code, r²SCAN single point with density of states (7 atoms, 400 k-points, 2,592-point k-mesh for the density of states): 34 s on 16 vCPUs (AMD EPYC)."]}}